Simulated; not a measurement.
{"formula": "LaZrP2", "space_group": "R-3m", "property": "relaxed structure and formation energy", "method": {"name": "r²SCAN", "program": "dft", "known_error": "On compounds other than oxides and halides in our tests, it missed measured formation enthalpies by 0.06 eV per atom and volumes by 1.6% on average. Its competing phases and elements may have used any of our builds. Put on one zero, their energies agreed within 0.13 meV per atom in nine of ten, but about one magnetic run in fifty ended in another state."}, "notes": ["A learned potential took the relaxation's first steps, and DFT finished it. No distortion of lower symmetry was looked for, except any that an order of spins or orbitals brings, so the crystal may be unstable against one.", "The hull is built from a list of measured and predicted phases of these elements, in the same method. Most of those were relaxed by a learned potential and then loosely by DFT, which in a few left the potential's cell as it was.", "In our tests the cohesive energies of 22 transition metals missed by 0.4 eV per atom on average, and a compound carries its elements' errors in proportion.", "The states at the Fermi level are averaged over about 0.1 eV.", "Our list of phases has no other structure of this formula, so none was compared."], "structure": {"cell": {"a": 3.953, "c": 19.936}, "sites": [["La", "3a", 0, 0, 0], ["Zr", "3b", 0, 0, 0.5], ["P", "6c", 0, 0, 0.2395]], "relaxed_in": "r²SCAN", "before_relaxation": {"source": "a calculated one from the Alexandria database", "space_group": "R-3m", "cell": {"a": 3.945, "c": 19.924}, "sites": [["La", "3a", 0, 0, 0], ["Zr", "3b", 0, 0, 0.5], ["P", "6c", 0, 0, 0.24]]}}, "values": {"formation_energy_eV_per_atom": -1.658, "energy_above_hull_meV_per_atom": 32, "cohesive_energy_eV_per_atom": 5.76, "band_gap_eV": 0.0, "states_at_fermi_level_per_eV_per_atom": 0.4, "unenhanced_sommerfeld_coefficient_mJ_per_K2_per_mol_of_atoms": 0.94, "density_g_per_cm3": 5.39, "volume_Å3_per_atom": 22.48, "magnetic_order": "none", "dimensions_of_bonding": 3, "is_polar": false, "nearest_neighbours_Å": {"Zr–P": 2.71, "La–P": 2.95}, "neighbours": {"La": "6 P at 2.95 Å and 6 La at 3.95 Å [LaP₆ octahedron, angles 84 to 96°]", "Zr": "6 P at 2.71 Å [ZrP₆ octahedron, angles 86 to 94°]", "P": "3 Zr at 2.71 Å and 3 La at 2.95 Å"}, "shortest_distances_of_other_pairs_Å": {"Zr–Zr": 3.95}, "lowest_mixture_of_other_formulas": [{"formula": "LaP", "space_group": "Fm-3m", "share_of_atoms": 0.5, "formation_energy_eV_per_atom": -1.823, "structure_is_from": "the Materials Project"}, {"formula": "ZrP", "space_group": "P6_3/mmc", "share_of_atoms": 0.5, "formation_energy_eV_per_atom": -1.557, "structure_is_from": "the Materials Project"}], "energy_above_that_mixture_meV_per_atom": 32}, "notes_on_the_results": {"notes": ["Through its 6 P, La shares edges with 6 La and 6 Zr, and corners with 6 Zr. Through its 6 P, Zr shares edges with 6 La and 6 Zr, and corners with 6 La.", "The formation energy is relative to double hcp La, ω-Zr (lower in r²SCAN than its usual form) and black P (measured enthalpies usually start from red P or else from white P, which lies higher).", "No lower state came from starting with parallel or opposed spins."]}, "run_times": {"relaxation_and_ground_state": ["The learned potential PET-MAD, first guess at the structure, which DFT may not use (4 atoms): 15 s on 4 vCPUs (AMD EPYC).", "r²SCAN single point, 8 runs: from 4 s (4 atoms, 392 k-points, light settings) to 16 s (8 atoms, 196 k-points, spin-polarised, light settings) on 4 vCPUs (AMD EPYC), summing to 74 s.", "r²SCAN relaxation (4 atoms, 500 k-points, 4 steps): 11 s on 4 vCPUs (AMD EPYC).", "r²SCAN relaxation (4 atoms, 2,704 k-points, 4 steps): 13 s on 16 vCPUs (AMD EPYC).", "r²SCAN single point with band energies (4 atoms, 500 k-points, bands at 266 k-points): 10 s on 4 vCPUs (AMD EPYC).", "Together these used 11 vCPU-minutes."]}}